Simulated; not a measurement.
{"formula": "Ti3NbV2(PO4)6", "space_group": "R3", "property": "relaxed structure and formation energy", "method": {"name": "r²SCAN+U (U = 1.4 eV on Ti and 1 eV on V)", "program": "dft", "known_error": "On oxides and halides with a U in our tests, it missed measured formation enthalpies by 0.03 eV per atom and volumes by 1% on average. Its competing phases and elements may have used any of our builds. Put on one zero, their energies agreed within 0.13 meV per atom in nine of ten, but about one magnetic run in fifty ended in another state."}, "notes": ["A learned potential took the relaxation's first steps, and DFT finished it. No distortion of lower symmetry was looked for, except any that an order of spins or orbitals brings, so the crystal may be unstable against one.", "The hull is built from a list of measured and predicted phases of these elements, in the same method. Most of those were relaxed by a learned potential and then loosely by DFT, which in a few left the potential's cell as it was.", "The energies of the metals with a U, and of O₂, F₂ and Cl₂, each have a shift that is fitted to measured formation enthalpies.", "A label such as Ti1 counts that element's sites, in the structure's order.", "Its gap is called direct or indirect in the zone of the magnetic cell, which is twice as large as the crystal's primitive cell and folds its bands.", "In our tests on oxides, the gap in r²SCAN with a U missed measured ones by 0.5 eV on average, and was about as often too wide as too narrow.", "r²SCAN+U can choose the wrong magnetic order, or give one to a crystal that really has none."], "caution": "Some of these results are doubtful; see the notes after them.", "values": {"formation_energy_eV_per_atom": -2.724, "energy_above_hull_meV_per_atom": 23, "band_gap_eV": 0.63, "gap_is_direct": true, "least_direct_gap_eV": 0.63, "density_g_per_cm3": 3.33, "volume_Å3_per_atom": 12.58, "magnetic_order": "antiferromagnetic", "kind_of_order_is_decided_in_this_method": false, "net_moment_μB_per_formula_unit": 0.0, "dimensions_of_bonding": 3, "is_polar": true, "nearest_neighbours_Å": {"P–O": 1.5, "Nb–O": 1.92, "Ti–O": 1.97, "V–O": 2.17}, "neighbours": {"Ti1 and Ti2": "6 O at 1.97 to 2.10 Å [TiO₆ octahedron, angles 80 to 99°]", "Ti3": "6 O (3 at 1.97 and 3 at 2.07 Å) [TiO₆ octahedron, angles 81 to 98°]", "Nb": "6 O (3 at 1.92 and 3 at 2.05 Å) [NbO₆ octahedron, angles 80 to 96°]", "V1 and V2": "6 O at 2.17 to 2.24 Å", "P1 and P2": "4 O at 1.50 to 1.59 Å", "O1": "1 P at 1.57 Å and 1 Nb at 1.92 Å (P–O–Nb 158°)", "O2, O5 and O6": "1 P at 1.50 to 1.51 Å and 1 Ti at 1.97 to 1.99 Å (P–O–Ti 151 to 154°)", "O3, O7 and O8": "1 P at 1.53 to 1.54 Å, 1 Ti at 2.07 to 2.10 Å and 1 V at 2.17 to 2.20 Å", "O4": "1 P at 1.59 Å, 1 Nb at 2.05 Å and 1 V at 2.24 Å"}, "shortest_distances_of_other_pairs_Å": {"Ti–V": 2.92, "Nb–V": 3.02}, "lowest_mixture_of_other_formulas": [{"formula": "TiPO4", "space_group": "Cmcm", "share_of_atoms": 0.5, "formation_energy_eV_per_atom": -2.883, "structure_is_from": "the Materials Project"}, {"formula": "VPO4", "space_group": "Cmcm", "share_of_atoms": 0.333, "formation_energy_eV_per_atom": -2.574, "structure_is_from": "the Materials Project"}, {"formula": "NbO(PO4)", "space_group": "P2_1/c", "share_of_atoms": 0.156, "formation_energy_eV_per_atom": -2.8, "structure_is_from": "the Materials Project"}, {"formula": "NbP", "space_group": "I4_1md", "share_of_atoms": 0.011, "formation_energy_eV_per_atom": -1.107, "structure_is_from": "the Materials Project"}], "energy_above_that_mixture_meV_per_atom": 23}, "structure": {"cell": {"a": 8.713, "c": 20.667}, "sites": [["Ti", "3a", 0, 0, 0], ["Ti", "3a", 0, 0, 0.2133], ["Ti", "3a", 0, 0, 0.4976], ["Nb", "3a", 0, 0, 0.7119], ["V", "3a", 0, 0, 0.3564], ["V", "3a", 0, 0, 0.8581], ["P", "9b", -0.0004, 0.7029, 0.6033], ["P", "9b", 0.0008, 0.294, 0.1062], ["O", "9b", 0.01, 0.8166, 0.6639], ["O", "9b", -0.001, 0.2002, 0.1679], ["O", "9b", 0.0215, 0.8327, 0.2816], ["O", "9b", 0.0126, 0.18, 0.7786], ["O", "9b", 0.1417, 0.4616, 0.7121], ["O", "9b", 0.1397, 0.6744, 0.2106], ["O", "9b", 0.1647, 0.6834, 0.5987], ["O", "9b", 0.1633, 0.4808, 0.0984]], "relaxed_in": "r²SCAN+U (U = 1.4 eV on Ti and 1 eV on V)", "before_relaxation": {"source": "a calculated one from the Materials Project", "space_group": "R3", "cell": {"a": 8.768, "c": 20.932}, "sites": [["Ti", "3a", 0, 0, 0], ["Ti", "3a", 0, 0, 0.2123], ["Ti", "3a", 0, 0, 0.5015], ["Nb", "3a", 0, 0, 0.7144], ["V", "3a", 0, 0, 0.3564], ["V", "3a", 0, 0, 0.8556], ["P", "9b", 0.0008, 0.7032, 0.6056], ["P", "9b", 0.0075, 0.2939, 0.1064], ["O", "9b", 0.0091, 0.8031, 0.6676], ["O", "9b", 0.0148, 0.1982, 0.1664], ["O", "9b", 0.0153, 0.8319, 0.2794], ["O", "9b", 0.0176, 0.1918, 0.7806], ["O", "9b", 0.1418, 0.4726, 0.7123], ["O", "9b", 0.1436, 0.673, 0.2136], ["O", "9b", 0.1667, 0.6831, 0.5985], ["O", "9b", 0.1712, 0.4816, 0.0999]]}}, "notes_on_the_results": {"notes": ["Through its 6 O, each Ti shares a face with 1 V, and corners with 6 P. Through its 6 O, Nb shares a face with 1 V, and corners with 6 P. Through its 6 O, V1 shares faces with 2 Ti, and corners with 6 P. Through its 6 O, V2 shares faces with 1 Ti and 1 Nb, and corners with 6 P. Through its 4 O, each P shares corners with 3 Ti, 1 Nb and 2 V.", "The formation energy is relative to Ti's fitted energy, bcc Nb, V's fitted energy, black P (measured enthalpies usually start from red P or else from white P, which lies higher) and O₂'s fitted energy.", "No other structure of this formula was found to lie lower.", "The magnetic order is undecided, since the states that were compared may fill their orbitals differently.", "The pattern of the opposed spins is in doubt, since the order that was lowest in rougher runs seems to lack a change of structure by which the ground state gained.", "Against the structure on which the magnetic orders were first compared, the lowest one's relaxation shifts atoms by up to 0.13 Å.", "Occupations of the d shells' natural orbitals, out of 1 for each spin, with U = 1.4 eV on Ti and 1 eV on V: Ti1, majority 0.96, 0.20 × 2, 0.11 × 2 and minority 0.19 × 2, 0.09 × 2, 0.07; Ti2, majority 0.97, 0.20 × 2, 0.10 × 2 and minority 0.19 × 2, 0.09 × 2, 0.07; Ti3, majority 0.89, 0.21 × 2, 0.11 × 2 and minority 0.20 × 2, 0.10 × 2, 0.07; V1, majority 0.99 × 2, 0.96, 0.11 × 2 and minority 0.10 × 2, 0.04, 0.02 × 2. Other sites are left out.", "The electrons with a U may settle in several states, and this is the lowest that a search found in this cell."]}, "run_times": {"relaxation_and_ground_state": ["The learned potential PET-OMat, first guess at the structure, which DFT may not use (36 atoms): 17 s on 4 vCPUs (AMD EPYC).", "r²SCAN+U single point, 35 runs (spin-polarised): from 19 s (36 atoms, 3×3×3 k-mesh) to 6.0 min (72 atoms, 60 k-points) on 16 vCPUs, summing to 48 min.", "r²SCAN+U search for the lowest filling of the orbitals (36 atoms, 9 k-points, spin-polarised, light settings): 12 min on 4 vCPUs (AMD EPYC).", "r²SCAN+U search for the lowest filling of the orbitals (72 atoms, 4 k-points, spin-polarised, light settings): 58 s on 16 vCPUs (AMD EPYC).", "r²SCAN+U relaxation, 10 runs (spin-polarised): from 38 s (36 atoms, 98 k-points, 2 steps) to 19 min (72 atoms, 60 k-points, 11 steps) on 16 vCPUs (AMD EPYC), summing to 65 min.", "r²SCAN+U single point, 2 runs (light settings): 77 s (36 atoms, 50 k-points) and 4.0 min (72 atoms, 32 k-points, spin-polarised) on 16 vCPUs (AMD EPYC).", "r²SCAN+U single point with band energies, 2 runs (72 atoms, 60 k-points, spin-polarised): 6.2 min (bands at 67 k-points) and 7.0 min (bands at 114 k-points) on 16 vCPUs (AMD EPYC).", "Together these used 36 vCPU-hours."]}}